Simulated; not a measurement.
{"step": "CH3C* → CH3* + C*", "face": "Mo₅Si₃(110)", "about": "Part of a network of reactions for the thermal atomic layer deposition of Mo5Si3 on itself. The slab was cut from the crystal at rev-vdW-DF2's lattice (a = 9.661, c = 4.905 Å), and is 6.8 Å thick, with its lowest 39% of atoms held and Si outermost. In rev-vdW-DF2 it had the lowest surface energy of 18 endings of 3 low-index faces that aren't polar, each in its smallest cell, at chemical potentials midway between those of the film's equilibria with its two neighbouring solids. In rev-vdW-DF2's tests of this slab with Cl, CO and an adatom, a finer k-mesh than the energies' moved an energy of adsorption by up to 0.01 eV (0.7%), a wider cell (where the site was the same) by 0.010 eV (0.5%), and more held layers by 0.11 eV (5.8%), where the percentages are of those energies' mean size.", "method": "Plane-wave PAW DFT in our DFT code. rev-vdW-DF2 made the structures and vibrations, from starts that learned potentials proposed, and r²SCAN+rVV10, optB88-vdW and RPBE are single points on those structures. optB88-vdW is close kin to rev-vdW-DF2, so their agreement shows little, and RPBE has no dispersion, so it binds large fragments too weakly. A star marks what is adsorbed. Each fragment is alone in its cell on a clean face, where a film that grows is crowded and rough. Energies are electronic, with no zero-point energy unless they say so. The slab is Mo30Si24, with its lowest 21 atoms held, in a cell of 1.01 nm² by 22.5 Å, with a dipole correction. Its k-mesh is 2×2 shifted for structures and 3×3 for energies, which are extrapolated from a Gaussian smearing of 0.2 eV. Each energy had a search for lower electronic states. rev-vdW-DF2's also tested for a magnet, and the other methods have spin only where it found one. Wavenumbers are with the slab held still, so by the reduced mass the stretch of a bond to one of its atoms is too low, by up to about half where that atom is much the lighter. Reactants and products are each at their lowest found, and apart, from runs that aren't among those timed here. Atoms count as bonded within 1.22 times the sum of their covalent radii plus 0.1 Å, and hollows of different stacking aren't told apart.", "search": "The learned potential PET-MAD began 18 scans and 40 guesses with the bonds half made, and refined the lowest, which it also tried at 24 other places. Another learned potential climbed from 32 copies of the lowest tops. DFT tried 3 of the lowest paths, and a lower one may exist. Moves between sites and conformers are taken to be faster than the step. One calculator jumped between all these structures, which is the likely cause of any warning on its trajectory's energy.", "known_errors": ["Against 15 barriers of small molecules on Ru, Rh, Ir and NiAl, derived from measurements (three are those of functionals that match molecular beams, one of them RPBE), the mean absolute error was 0.41 eV (46% of the mean size) in rev-vdW-DF2, 0.50 (55%) in r²SCAN+rVV10, 0.35 (39%) in optB88-vdW and 0.16 (18%) in RPBE. On average rev-vdW-DF2 put the 7 from the gas 0.56 eV (77%) too low, the 5 splittings on the surface 0.29 eV (31%) too low and the 3 recombinations 0.28 eV (22%) too high. In rev-vdW-DF2, 29 differences between them of over 0.2 eV (0.87 on average) were 58% off, and 86% had the right sign. So rev-vdW-DF2 missed our pass mark (0.2 eV and 25%, with differences under 50% off and 85% right in sign). RPBE met it. Trends between faces are barely tested. No measured case had a halogen, a precursor or a large ligand, or was on Mo or a silicide.", "A random 162 steps were searched again on PET-MAD alone, about three times as hard and from another seed. In rev-vdW-DF2 its top was over 0.1 eV lower (about 14% of a typical barrier) in 24, and that much higher in 11. Only 10 of the lower ones were converged saddles that lead to the products, and those were at most 0.5 eV lower.", "As a test of the program alone, VASP made r²SCAN+rVV10 single points on the same structures for 1099 steps of smaller fragments without spin. Its barriers differed from our DFT code's by a mean 0.004 eV (0.6% of their mean size), and by at most 0.03."], "outcome": "The top is a saddle that was converged on DFT's forces, with a negative curvature along its mode. DFT relaxations from its two sides gave the structures before and after it. Those could stop at 0.05 eV/Å, so either may be a shelf and no true minimum.", "top_above_the_reactants_eV": {"rev-vdW-DF2": 2.29, "r²SCAN+rVV10": 2.36, "optB88-vdW": 2.33, "RPBE": 2.6, "range": "0.31 eV, 13% of their mean size (0.07 eV without RPBE)"}, "reaction_energy_eV": {"rev-vdW-DF2": 0.86, "r²SCAN+rVV10": 0.83, "optB88-vdW": 0.86, "RPBE": 0.99, "range": "0.16 eV, 18% of their mean size (0.03 eV without RPBE)", "signs": "agree"}, "rates": {"about": "By transition-state theory, at kT/h over the highest in free energy of the top and the two sides, with no tunnelling, diffusion or count of equivalent paths. Where two fragments meet, a constant is per site, and is to be multiplied by both coverages. The adsorbate's atoms vibrate harmonically on a rigid slab, with imaginary modes and those under 50 cm⁻¹ raised to that, which understates the entropy of what is loosely bound.", "°C": [200, 300, 400], "forward": {"rev-vdW-DF2_zero_point_change_to_the_top_eV": -0.1, "rev-vdW-DF2_prefactor_over_the_top_at_300_°C_per_s": "7.7e+12", "log10_rate_constant_per_s": {"rev-vdW-DF2": [-10.5, -6.4, -3.5], "r²SCAN+rVV10": [-11.3, -7.0, -4.0], "optB88-vdW": [-11.0, -6.8, -3.8], "RPBE": [-13.9, -9.1, -5.8], "range": [3.4, 2.7, 2.3], "range_without_RPBE": [0.8, 0.6, 0.5]}}, "backward": {"rev-vdW-DF2_zero_point_change_to_the_top_eV": -0.03, "rev-vdW-DF2_prefactor_over_the_top_at_300_°C_per_s": "1.9e+13", "log10_rate_constant_per_s": {"rev-vdW-DF2": [-1.6, 1.0, 2.9], "r²SCAN+rVV10": [-2.7, 0.2, 2.2], "optB88-vdW": [-2.2, 0.6, 2.5], "RPBE": [-3.6, -0.6, 1.5], "range": [2.0, 1.6, 1.4], "range_without_RPBE": [1.1, 0.8, 0.7]}}}, "in_rev-vdW-DF2": {"apart": {"CH3C*": "C to 2 Mo and 1 Si", "CH3*": "C to 2 Mo; H to 1 Mo", "C*": "C to 2 Mo and 1 Si"}, "along_the_path": {"before": {"eV_against_the_top_on_the_structures_mesh": -2.19, "parting_C1–C2_Å": 1.51, "bonded": "C to 2 Mo and 1 Si"}, "top": {"eV_against_the_top_on_the_structures_mesh": 0.0, "parting_C1–C2_Å": 2.05, "bonded": "C to 3 Mo and 1 Si; C to 2 Mo"}, "after": {"eV_against_the_top_on_the_structures_mesh": -1.17, "parting_C1–C2_Å": 2.83, "bonded": "C to 5 Mo and 1 Si; C to 2 Mo; H to 1 Mo"}}, "at_the_top": {"bonds_to_the_slab_Å": {"C1–Si(s)": [1.79], "C1–Mo(s)": [2.01, 2.03, 2.54], "C2–Mo(s)": [2.45, 2.51]}, "own_bonds_Å": {"C2–H3": 1.1, "C2–H4": 1.09, "C2–H5": 1.12}, "bader_charge_e": -1.56, "bader_charges_e": {"C1": -1.4, "C2": -0.29, "H3": 0.05, "H4": 0.05, "H5": 0.02}, "work_function_eV": {"clean": 4.92, "with_it": 4.62}, "d_band_centre_of_the_bonded_atoms_when_clean_eV": -0.4, "largest_move_of_a_slab_atom_Å": 0.58, "wavenumbers_cm-1": "473i 140 175 264 299 451 539 751 834 1125 1319 1364 2804 2920 3062", "structure_Å": "C1 0.00 0.00 -0.63; C2 0.79 -0.78 1.09; H3 0.77 -1.84 1.43; H4 0.07 -0.17 1.64; H5 1.83 -0.43 1.29; Mo(s) -0.02 0.03 -3.17; Si(s) -1.30 1.23 -0.78; Mo(s) 2.00 0.13 -0.91; Mo(s) 0.02 -1.99 -0.90"}}, "run_times": ["a search for a fragment's poses with the learned potential PET-MAD (59 atoms): 107 s on 16 vCPUs (AMD EPYC).", "a search for a step's saddles with the learned potential PET-MAD (59 atoms): 1,566 s on 16 vCPUs (Intel Xeon).", "rev-vdW-DF2 search for a saddle and its ends in our DFT code, with the learned potential PET-MAD choosing the steps (59 atoms): 623 s on 16 vCPUs (AMD EPYC).", "rev-vdW-DF2 relaxation of a slab in our DFT code (54 atoms): 20 s on 16 vCPUs (AMD EPYC).", "rev-vdW-DF2 single point on a slab in our DFT code, with a search for lower electronic states, 3 runs (54 to 59 atoms): 14 to 275 s each on 16 vCPUs (AMD EPYC, Intel Xeon).", "r²SCAN+rVV10 single point on a slab in our DFT code, with a search for lower electronic states, 2 runs (54 to 59 atoms): 105 to 114 s each on 16 vCPUs (Intel Xeon).", "optB88-vdW single point on a slab in our DFT code, with a search for lower electronic states, 2 runs (54 to 59 atoms): 19 to 27 s each on 16 vCPUs (AMD EPYC).", "RPBE single point on a slab in our DFT code, with a search for lower electronic states, 2 runs (54 to 59 atoms): 16 to 24 s each on 16 vCPUs (AMD EPYC).", "searches for saddles and their ends with a learned potential, and not DFT (59 atoms): 49 s on one shared H100.", "rev-vdW-DF2 force constants of an adsorbate by finite differences in our DFT code (59 atoms): 904 s on 16 vCPUs (Intel Xeon)."]}